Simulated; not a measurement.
{"formula": "C14H15NO2S2", "space_group": "P2_1", "property": "orbital make-up of the electronic states", "method": {"name": "r²SCAN+rVV10, with Löwdin's projections of the states", "program": "our DFT code", "known_error": "In our tests on 61 crystals, our DFT code and VASP agreed within 0.05 eV on a centre and 1 point on a share nine times in ten, but another choice of orbitals often changes a share by 10 to 60% of itself, and typically moves a centre by 0.1 eV, or by 0.3 for an early metal's d and 0.7 for a metal's p."}, "notes": ["Our DFT code projects the states on free atoms' orbitals, made orthogonal by Löwdin's method, and our own script averages over energy, so counts and shares are approximate.", "A shell's centre is the mean energy of the middle 80% of its filled states, over all its element's atoms, and its marks are the means around their 10% and 90% points. Its count includes its share of the bonds, so a formally empty shell has one too.", "What a shell has below the lowest energy that is counted, as in the 2s bands of N, O and F, is left out, so its count can be short.", "Energies are from the valence-band top, and states are counted down to −12 eV. A shell may have gaps between its marks, so its centre is a mean and needn't be a level. Weight in a distant band can pull a mark far out, and the centre too.", "The shares of the highest filled and the lowest empty state are means over any states that are degenerate with them. Those within 0.3 eV can differ, since a flatter band nearby can outweigh that state.", "The rest of the states lies in shells that aren't named, such as most elements' outer s, or in no orbital, as between the atoms.", "The remaining notes are on the crystal's structure and ground state.", "In a crystal of molecules, the gap in r²SCAN+rVV10 was typically 35 to 45% narrower than by G₀W₀ in our tests."], "values": {"filled_shells": {"C 2p": {"electrons_per_atom": 3.0, "centre_eV": -4.62, "lower_mark_eV": -9.1, "upper_mark_eV": -1.1}, "H 1s": {"electrons_per_atom": 0.7, "centre_eV": -5.57, "lower_mark_eV": -9.9, "upper_mark_eV": -3.0}, "O 2p": {"electrons_per_atom": 4.8, "centre_eV": -3.26, "lower_mark_eV": -6.9, "upper_mark_eV": -0.9}, "N 2p": {"electrons_per_atom": 3.9, "centre_eV": -3.09, "lower_mark_eV": -8.4, "upper_mark_eV": -0.6}, "S 3p": {"electrons_per_atom": 2.2, "centre_eV": -6.05, "lower_mark_eV": -9.7, "upper_mark_eV": -1.5}}, "shares_within_0.3_eV_of_the_valence_band_top_percent": {"O 2p": 34, "C 2p": 19, "S 3p": 19, "N 2p": 12, "H 1s": 2, "the rest": 13}, "shares_within_0.3_eV_of_the_conduction_band_bottom_percent": {"C 2p": 79, "S 3p": 5, "N 2p": 3, "H 1s": 2, "O 2p": 2, "the rest": 10}, "shares_of_the_highest_filled_state_percent": {"O 2p": 34, "C 2p": 20, "S 3p": 19, "N 2p": 13, "H 1s": 2, "the rest": 12}, "shares_of_the_lowest_empty_state_percent": {"C 2p": 80, "S 3p": 5, "N 2p": 3, "O 2p": 2, "H 1s": 2, "the rest": 9}}, "structure": {"cell": {"a": 9.423, "b": 8.167, "c": 9.517, "beta": 110.78}, "sites": [["C", "2a", 0.0808, 0, 0.1552], ["C", "2a", 0.0907, 0.7127, 0.2556], ["C", "2a", 0.1401, 0.2088, 0.5089], ["C", "2a", 0.1506, 0.147, 0.143], ["C", "2a", 0.1648, 0.8713, 0.242], ["C", "2a", 0.1703, 0.0502, 0.564], ["C", "2a", 0.2114, 0.3407, 0.5984], ["C", "2a", 0.2374, 0.8159, 0.9239], ["C", "2a", 0.2749, 0.0274, 0.7083], ["C", "2a", 0.3136, 0.3157, 0.744], ["C", "2a", 0.3053, 0.1657, 0.2186], ["C", "2a", 0.3211, 0.8933, 0.3171], ["C", "2a", 0.3474, 0.1579, 0.7997], ["C", "2a", 0.3913, 0.0397, 0.307], ["H", "2a", 0.0327, 0.2217, 0.7933], ["H", "2a", 0.0403, 0.4846, 0.9042], ["H", "2a", 0.0588, 0.2283, 0.3969], ["H", "2a", 0.0869, 0.247, 0.0744], ["H", "2a", 0.1159, 0.8386, 0.873], ["H", "2a", 0.1286, 0.6145, 0.1989], ["H", "2a", 0.1147, 0.9459, 0.4971], ["H", "2a", 0.1222, 0.6778, 0.3736], ["H", "2a", 0.1865, 0.4645, 0.5565], ["H", "2a", 0.2607, 0.6935, 0.9735], ["H", "2a", 0.2922, 0.9094, 1.007], ["H", "2a", 0.3665, 0.4189, 0.8148], ["H", "2a", 0.3881, 0.7942, 0.3847], ["H", "2a", 0.4273, 0.1383, 0.9127], ["H", "2a", 0.4876, 0.5554, 0.6341], ["O", "2a", 0.2297, 0.7149, 0.6579], ["O", "2a", 0.2761, 0.4573, 0.0974], ["N", "2a", 0.4838, 0.7941, 0.8652], ["S", "2a", 0.3123, 0.8254, 0.7788], ["S", "2a", 0.3929, 0.3599, 0.214]], "relaxed_in": "r²SCAN+rVV10", "starting_structure": "a measured one from the Crystallography Open Database"}, "ground_state": {"method": "r²SCAN+rVV10", "program": "our DFT code", "energy_above_hull_meV_per_atom": 241, "magnetic_order": "none"}, "run_times": {"this_property": ["Our DFT code, r²SCAN+rVV10 single point with density of states (68 atoms, 3×3×3 k-mesh, 7×7×7 k-mesh for the density of states): 2.9 min on 16 vCPUs (AMD EPYC)."]}}